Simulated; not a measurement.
{"formula": "RuAl", "space_group": "Pm-3m", "property": "shifts of the vibrations at Γ with pressure", "method": {"name": "harmonic modes at Γ, from force constants by perturbation theory in r²SCAN, in cells with 2% less and more volume, with the shape and atoms relaxed", "program": "The DFT code, with our own scripts for the modes and their slopes", "known_error": "In our only test on a metal, Sb, the slope was nearly twice the measured one, while in 14 insulators without moments, half of 62 measured slopes, all under 10 cm⁻¹ per GPa, were met within 0.4."}, "notes": ["A Grüneisen parameter is −d ln ν/d ln V, and a slope is that times the frequency over the bulk modulus, both at zero pressure and 0 K.", "In our tests, two codes' Grüneisen parameters differed by up to 0.15 for lines above 170 cm⁻¹, and mostly by up to 0.4 for those from 90 to 150, and none under 90 was compared.", "The k-points can move a metal's low modes far: in our tests a denser mesh raised one by half in one metal, and made a large imaginary one real in another."], "caution": "Some of these results are doubtful; see the notes after them.", "structure": {"cell": {"a": 2.982}, "sites": [["Ru", "1a", 0, 0, 0], ["Al", "1b", 0.5, 0.5, 0.5]], "relaxed_in": "r²SCAN", "starting_structure": "a measured one from the Crystallography Open Database"}, "values": {"highest_mode_slope_cm-1_per_GPa": 2.8, "highest_mode_gruneisen_parameter": 1.94, "least_gruneisen_parameter_of_modes_from_50_cm-1": 1.94, "modes": [{"frequency_cm-1": 323, "symmetry": "T1u", "allowed_in": "infrared", "gruneisen_parameter": 1.94, "slope_cm-1_per_GPa": 2.8, "kinetic_energy_and_motion": "Al 79%, Ru 21%"}], "bulk_modulus_GPa": 221}, "measured": ["Measured: bulk modulus 208 GPa."], "ground_state": {"method": "r²SCAN", "program": "dft", "energy_above_hull_meV_per_atom": 0, "magnetic_order": "none"}, "notes_on_the_results": {"notes": ["If it's really a metal, free electrons largely hide the infrared lines.", "A separate calculation of its harmonic spectrum, by frozen waves, found no imaginary mode at its own wavevectors."]}, "run_times": {"this_property": ["r²SCAN relaxation in a fixed cell, 3 runs (2 atoms, 8,788 k-points, 1 step): 6 to 7 s each on 4 vCPUs (AMD EPYC), summing to 19 s.", "r²SCAN DFPT Γ-point phonons with their ground state, 3 runs (2 atoms, 8,788 k-points): 14 to 25 s each on 16 vCPUs, summing to 56 s.", "Together these used 16 vCPU-minutes."]}}